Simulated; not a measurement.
{"formula": "YSc2Se", "space_group": "Cmcm", "property": "Bader charges", "method": {"name": "r²SCAN, with Bader's analysis of the density", "program": "our DFT code", "known_error": "In our tests on over 100 crystals, our DFT code's and VASP's mean charges of an element differed by 0.01 e in the median, and by about 0.3 e at most, in perchlorates, where our DFT code's match a calculation with all the electrons."}, "notes": ["A Bader charge is not an oxidation state: in a salt it's usually smaller, and in an alloy it also counts how the atoms share the space.", "Our own script averages the atoms' charges, and gives any maximum of the density on a bond between two like atoms of a non-metal or metalloid to those atoms.", "Electrons between the atoms, as in an electride, count as an atom's unless the density has a maximum there."], "caution": "The crystal's structure or ground state is in some doubt; see the notes after the results.", "values": {"mean_charges_e": {"Y": 1.04, "Sc": 0.38, "Se": -1.79}, "mean_basin_volumes_Å3": {"Y": 21.1, "Sc": 21.4, "Se": 28.8}}, "structure": {"cell": {"a": 3.783, "b": 11.133, "c": 8.796}, "sites": [["Y", "4c", 0, 0.0587, 0.25], ["Sc", "8f", 0, 0.3579, 0.045], ["Se", "4c", 0, 0.7669, 0.25]], "relaxed_in": "r²SCAN", "starting_structure": "a calculated one from the Alexandria database"}, "ground_state": {"method": "r²SCAN", "program": "our DFT code", "energy_above_hull_meV_per_atom": 102, "magnetic_order": "ferromagnetic", "kind_of_order_is_decided_in_this_method": false}, "notes_on_the_results": {"notes": ["The remaining notes are on the crystal's structure and ground state.", "The magnetic order is undecided, since a rougher run with opposed spins, which are slight within the atomic spheres, ended near or below parallel spins and wasn't followed up. DFT often gives a metal weak moments that the real one lacks, so this one's may not be real."]}, "run_times": {"this_property": ["Our DFT code, r²SCAN single point with Bader charges (8 atoms, 600 k-points, spin-polarised): 44 s on 16 vCPUs (AMD EPYC)."]}}